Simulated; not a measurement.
{"material": "amorphous SiO₂/largely crystalline HfO₂ with an oxide layer of 75% In and 25% Ca", "family": "dipole layers between amorphous silica and largely crystalline hafnia", "design": {"dopant": "Ca", "codopant": "In", "share": 75}, "added_cations_1e14_per_cm2": {"Ca": 1.81, "In": 5.44}, "method": "Learned potentials made this structure. NEP89 quenched the two films, and PET-MAD relaxed them, and then, with every mass set to 25 u, melted the middle of the stack at 5000 K, held it at 3200 K for 4.5 ps, cooled it to 1400 K in 9 ps and then to 100 K, and relaxed it. r²SCAN at 500 eV (PAW, Γ point, dipole correction) then relaxed it for up to 12 steps, towards 0.12 eV/Å. Atoms tagged 0 stayed where the potentials put them, and those tagged 2 moved as one body. The undoped stacks' and crystalline oxides' values were calculated beforehand in the DFT code, with the same PAW files. A threshold shift is the vacuum step of a blank, which is the same stack with a layer of HfO₂, less this stack's.", "check_against_measurements": "This method missed its check: for six elements, differences between mean shifts were 0.32 V off, where 0.25 was allowed and predicting no change gives 0.44. That supports a large change's direction, and not its size. The other quantities are unchecked. No measured shift was compared for Ca. No measured shift was compared for In.", "limits": "There is no silicon channel, gate metal or fixed charge, and the layer was put at the interface by hand. The potentials have no explicit long-range electrostatics. PET-MAD's energies favour large dipoles more than r²SCAN's do, so it probably exaggerates differences between layers. The slab's free faces can set its gap. The melt's height is fixed by an assumed volume for each oxide, which the added thickness mostly repeats.", "note": "This is one small glass. Its step scatters from glass to glass by 0.6 to 1.2 V, depending on the layer, so only the mean of many is a prediction. A state's shares are as the DFT code divides it among the atoms, and another division would give other shares.", "zero_of_the_shifts": "The blank only adds HfO₂ to HfO₂, which should shift nothing, yet its vacuum step lies 0.26 ± 0.05 V from that of the stack with no layer, for an unknown cause. So the zero of these shifts is unsure by about that much, and those from the blank were mostly more negative than the measured ones.", "threshold_shift_of_all_cells_V": {"mean": -0.485, "standard_error": 0.079, "cells": 127, "mean_from_the_stack_with_no_layer": -0.219}, "r2SCAN": {"vacuum_step_hafnia_less_silica_eV": -0.716, "slab_gap_eV": 2.903, "highest_filled_state_shares": {"Si": 0.0, "O": 0.95, "Hf": 0.05, "In": 0.0, "Ca": 0.0}, "lowest_empty_state_shares": {"Si": 0.05, "O": 0.54, "Hf": 0.02, "In": 0.38, "Ca": 0.0}, "threshold_shift_V": -1.117, "largest_force_left_eV_per_angstrom": 0.07, "dopants": {"Ca": {"effective_coordination_number": 5.04, "oxygen_bond_angstrom": 2.345, "share_of_its_oxygens_on_Si": 0.18, "share_of_its_oxygens_on_Hf": 0.82}, "In": {"effective_coordination_number": 4.44, "oxygen_bond_angstrom": 2.099, "share_of_its_oxygens_on_Si": 0.56, "share_of_its_oxygens_on_Hf": 0.68}}, "Si_O_Si_bridges": 37, "oxygens_on_one_Si": 22, "O_O_bonds": 0}, "structure_from_the_learned_potentials": {"cell_angstrom": [10.5, 10.5, 29.0], "elements": "Si O O O O Si O Si O O O O O O O O Si O O O O Si Si O Si Si Si Si O O O O O O O O O Si O O O Si Si O O O Si O Si Si Si Si O O Si O O O O O O O Si Si O O Si Si O Si O O Hf O O O Hf O O Hf O Hf Hf Hf O O O Hf Hf Hf O O O O O O O O O O O Hf O Hf Hf O O O Hf Hf O Hf O Hf O O O O O Hf Hf O O O O O Hf O O O O Hf Hf O Hf O O O O O O O Hf Hf In O O In Ca O O O In In O O O In In O O Ca O", "tags": "1111100110011010000000000111011101111111110010011001101101101011000000012121111111212112121212121221222211211111112122222122211122122111222212221111111111111111111", "positions_angstrom": [[2.558, 9.353, 10.859], [6.002, 3.234, 10.485], [7.162, 2.254, 13.836], [2.87, 7.755, 10.804], [3.928, 10.236, 10.465], [8.188, 0.898, 6.831], [1.486, 5.811, 5.182], [0.749, 10.116, 17.851], [10.448, 5.887, 12.948], [5.612, 6.841, 7.178], [10.018, 4.666, 8.441], [6.265, 5.415, 11.904], [7.688, 5.112, 14.018], [2.063, 1.444, 7.802], [8.725, 9.13, 10.44], [3.98, 1.221, 5.853], [5.26, 0.381, 6.424], [0.76, 6.857, 7.497], [5.217, 0.581, 8.024], [10.128, 4.132, 5.935], [8.543, 2.496, 7.158], [6.962, 6.324, 7.977], [1.515, 7.2, 6.091], [6.756, 0.891, 6.019], [4.861, 9.972, 9.133], [2.835, 6.124, 10.718], [0.14, 2.337, 10.986], [5.528, 2.401, 14.088], [9.312, 0.175, 5.857], [1.61, 1.866, 11.372], [7.516, 8.114, 12.674], [1.283, 3.618, 13.618], [3.102, 7.544, 6.305], [9.713, 9.778, 12.881], [1.6, 9.65, 16.473], [2.195, 9.668, 12.443], [6.274, 9.478, 9.75], [0.905, 2.536, 14.788], [1.496, 10.054, 9.862], [10.461, 1.711, 9.453], [6.576, 5.529, 9.31], [5.739, 4.852, 10.504], [1.259, 4.335, 5.895], [4.125, 8.691, 8.44], [1.644, 5.79, 9.697], [7.865, 5.227, 7.112], [2.407, 1.551, 6.172], [7.456, 0.168, 12.304], [0.096, 6.61, 14.389], [0.943, 5.465, 8.318], [9.067, 4.085, 7.19], [7.745, 9.155, 9.141], [9.694, 7.916, 14.762], [0.387, 9.993, 7.721], [8.341, 9.297, 12.01], [1.528, 7.441, 14.43], [1.448, 0.438, 5.476], [9.32, 1.939, 11.882], [4.202, 5.38, 10.276], [7.754, 7.709, 8.41], [0.211, 3.971, 11.172], [8.077, 10.421, 8.176], [6.178, 5.27, 13.517], [0.934, 4.695, 12.426], [0.643, 8.482, 5.538], [5.111, 9.277, 6.1], [0.287, 9.986, 6.098], [4.492, 8.036, 6.983], [2.027, 2.975, 5.438], [0.948, 0.635, 8.722], [1.867, 4.512, 7.398], [9.742, 2.472, 14.901], [8.487, 9.718, 22.28], [9.878, 10.33, 15.376], [4.606, 9.712, 23.766], [7.232, 7.343, 16.098], [2.348, 2.689, 18.037], [6.783, 4.364, 16.686], [7.671, 8.171, 18.465], [2.527, 7.508, 19.007], [1.458, 1.058, 14.248], [5.854, 2.7, 17.27], [0.652, 0.957, 23.377], [4.527, 0.911, 19.774], [7.372, 0.97, 21.996], [3.45, 6.125, 20.13], [4.372, 8.975, 15.02], [5.904, 0.964, 23.39], [8.655, 8.814, 16.405], [3.244, 6.203, 22.286], [3.553, 9.726, 20.173], [1.797, 9.705, 23.804], [0.99, 8.927, 18.975], [4.606, 6.206, 23.767], [8.583, 6.167, 20.036], [1.799, 6.202, 23.804], [7.428, 9.964, 15.092], [7.052, 6.218, 23.818], [1.801, 2.703, 23.803], [0.573, 6.403, 19.509], [4.656, 4.462, 21.802], [0.654, 7.955, 23.381], [4.652, 0.96, 21.805], [0.653, 4.455, 23.38], [0.791, 9.431, 14.297], [4.038, 3.908, 17.796], [4.609, 2.714, 23.759], [7.498, 1.563, 17.434], [8.077, 0.907, 19.218], [9.579, 7.998, 19.489], [6.283, 0.054, 19.492], [7.522, 6.208, 17.782], [4.026, 1.177, 17.777], [9.787, 4.466, 19.717], [9.899, 0.969, 21.793], [8.736, 2.713, 20.044], [9.904, 7.963, 21.797], [4.656, 7.954, 21.808], [9.856, 9.718, 23.751], [5.903, 4.465, 23.392], [8.49, 6.218, 22.285], [5.12, 1.908, 15.546], [7.374, 7.966, 22.0], [7.052, 2.716, 23.812], [7.049, 9.716, 23.809], [8.744, 9.735, 20.237], [4.699, 4.476, 19.634], [1.66, 2.916, 16.149], [2.126, 0.955, 21.989], [9.858, 6.213, 23.759], [0.936, 3.903, 18.716], [8.488, 2.719, 22.281], [3.242, 9.706, 22.287], [4.086, 8.324, 18.002], [8.619, 0.738, 14.07], [9.67, 7.333, 17.449], [9.901, 4.466, 21.796], [2.13, 7.953, 21.996], [7.374, 4.472, 22.001], [2.126, 4.454, 21.99], [3.319, 2.688, 20.071], [9.86, 2.714, 23.753], [5.905, 7.962, 23.394], [3.242, 2.706, 22.282], [7.243, 2.127, 11.59], [2.359, 5.418, 12.105], [9.582, 10.106, 17.874], [0.526, 5.671, 17.391], [5.722, 8.26, 19.729], [5.978, 5.872, 18.988], [5.31, 6.5, 14.104], [5.857, 2.756, 19.35], [8.558, 4.118, 15.54], [6.274, 8.33, 14.329], [1.296, 1.021, 18.349], [2.355, 6.496, 17.312], [10.384, 5.374, 15.432], [3.821, 9.928, 16.693], [2.904, 1.154, 12.673], [9.054, 4.744, 17.77], [4.836, 1.544, 12.904], [3.545, 6.858, 15.443], [5.217, 3.974, 13.873]]}, "structure_after_r2SCAN": {"cell_angstrom": [10.5, 10.5, 29.0], "elements": "Si O O O O Si O Si O O O O O O O O Si O O O O Si Si O Si Si Si Si O O O O O O O O O Si O O O Si Si O O O Si O Si Si Si Si O O Si O O O O O O O Si Si O O Si Si O Si O O Hf O O O Hf O O Hf O Hf Hf Hf O O O Hf Hf Hf O O O O O O O O O O O Hf O Hf Hf O O O Hf Hf O Hf O Hf O O O O O Hf Hf O O O O O Hf O O O O Hf Hf O Hf O O O O O O O Hf Hf In O O In Ca O O O In In O O O In In O O Ca O", "tags": "1111100110011010000000000111011101111111110010011001101101101011000000012121111111212112121212121221222211211111112122222122211122122111222212221111111111111111111", "positions_angstrom": [[2.58, 9.459, 10.88], [5.943, 3.33, 10.502], [7.237, 2.434, 13.714], [2.864, 7.865, 10.828], [3.944, 10.317, 10.441], [8.188, 0.898, 6.831], [1.486, 5.811, 5.182], [0.883, 10.454, 17.753], [10.499, 6.102, 12.862], [5.612, 6.841, 7.178], [10.018, 4.666, 8.441], [6.349, 5.522, 11.895], [7.812, 5.286, 14.007], [2.063, 1.444, 7.802], [8.778, 9.184, 10.394], [3.98, 1.221, 5.853], [5.26, 0.381, 6.424], [0.76, 6.857, 7.497], [5.217, 0.581, 8.024], [10.128, 4.132, 5.935], [8.543, 2.496, 7.158], [6.962, 6.324, 7.977], [1.515, 7.2, 6.091], [6.756, 0.891, 6.019], [4.861, 9.972, 9.133], [2.86, 6.243, 10.691], [0.169, 2.465, 10.926], [5.626, 2.598, 14.044], [9.312, 0.175, 5.857], [1.655, 2.007, 11.274], [7.635, 8.264, 12.662], [1.298, 3.802, 13.536], [3.102, 7.544, 6.305], [9.807, 9.97, 12.79], [1.726, 9.961, 16.382], [2.266, 9.862, 12.444], [6.272, 9.46, 9.741], [0.977, 2.753, 14.735], [1.496, 10.096, 9.874], [10.47, 1.75, 9.423], [6.609, 5.542, 9.308], [5.754, 4.952, 10.529], [1.259, 4.335, 5.895], [4.125, 8.691, 8.44], [1.702, 5.86, 9.648], [7.865, 5.227, 7.112], [2.407, 1.551, 6.172], [7.522, 0.299, 12.205], [0.2, 6.842, 14.294], [0.943, 5.465, 8.318], [9.067, 4.085, 7.19], [7.752, 9.155, 9.14], [9.823, 8.154, 14.697], [0.387, 9.993, 7.721], [8.436, 9.438, 11.964], [1.638, 7.661, 14.314], [1.448, 0.438, 5.476], [9.357, 2.098, 11.845], [4.252, 5.548, 10.281], [7.754, 7.709, 8.41], [0.229, 4.108, 11.106], [8.077, 10.421, 8.176], [6.3, 5.456, 13.519], [0.933, 4.863, 12.357], [0.643, 8.482, 5.538], [5.111, 9.277, 6.1], [0.287, 9.986, 6.098], [4.492, 8.036, 6.983], [2.027, 2.975, 5.438], [0.948, 0.635, 8.722], [1.867, 4.512, 7.398], [9.823, 2.685, 14.865], [8.672, 10.057, 22.174], [9.983, 10.581, 15.271], [4.792, 10.05, 23.66], [7.37, 7.613, 16.033], [2.498, 3.013, 17.94], [6.908, 4.686, 16.651], [7.838, 8.501, 18.357], [2.706, 7.905, 18.94], [1.546, 1.292, 14.178], [5.995, 3.013, 17.196], [0.838, 1.296, 23.271], [4.688, 1.243, 19.676], [7.557, 1.308, 21.891], [3.61, 6.476, 20.023], [4.471, 9.249, 14.901], [6.089, 1.303, 23.285], [8.775, 9.099, 16.331], [3.43, 6.541, 22.18], [3.719, 10.044, 20.061], [1.983, 10.043, 23.699], [1.136, 9.285, 18.891], [4.792, 6.545, 23.662], [8.751, 6.498, 19.925], [1.984, 6.541, 23.699], [7.53, 10.212, 15.005], [7.237, 6.557, 23.713], [1.987, 3.042, 23.698], [0.75, 6.762, 19.426], [4.842, 4.801, 21.697], [0.84, 8.294, 23.276], [4.838, 1.298, 21.699], [0.839, 4.794, 23.274], [0.908, 9.654, 14.241], [4.185, 4.238, 17.683], [4.795, 3.053, 23.654], [7.696, 1.953, 17.347], [8.261, 1.255, 19.12], [9.744, 8.338, 19.404], [6.448, 0.412, 19.344], [7.671, 6.506, 17.73], [4.14, 1.501, 17.701], [9.98, 4.808, 19.626], [10.085, 1.308, 21.687], [8.922, 3.059, 19.946], [10.089, 8.302, 21.692], [4.842, 8.293, 21.702], [10.042, 10.057, 23.645], [6.089, 4.803, 23.287], [8.675, 6.557, 22.18], [5.285, 2.08, 15.512], [7.56, 8.305, 21.894], [7.238, 3.054, 23.707], [7.235, 10.054, 23.704], [8.898, 10.071, 20.131], [4.828, 4.823, 19.53], [1.768, 3.183, 16.057], [2.311, 1.293, 21.883], [10.043, 6.551, 23.653], [1.124, 4.264, 18.619], [8.673, 3.058, 22.176], [3.428, 10.044, 22.182], [4.261, 8.684, 17.893], [8.729, 0.963, 13.957], [9.842, 7.661, 17.37], [10.087, 4.805, 21.691], [2.316, 8.292, 21.89], [7.56, 4.81, 21.896], [2.312, 4.793, 21.885], [3.472, 3.022, 19.968], [10.045, 3.053, 23.647], [6.091, 8.301, 23.289], [3.428, 3.045, 22.176], [7.258, 2.241, 11.525], [2.385, 5.534, 12.061], [9.721, 10.444, 17.765], [0.708, 6.032, 17.307], [5.902, 8.619, 19.621], [6.126, 6.215, 18.928], [5.443, 6.713, 14.063], [5.995, 3.097, 19.256], [8.722, 4.373, 15.561], [6.382, 8.558, 14.279], [1.427, 1.359, 18.251], [2.523, 6.885, 17.248], [10.543, 5.627, 15.365], [3.973, 10.266, 16.564], [2.968, 1.382, 12.594], [9.22, 5.062, 17.682], [4.89, 1.768, 12.863], [3.656, 7.143, 15.349], [5.323, 4.179, 13.909]]}, "run_times": ["melt and quench of 2 cells with the learned potential PET-MAD, 64 runs (163 atoms): 2,152 to 5,158 s each on 4 vCPUs (AMD EPYC, Intel Xeon).", "r²SCAN relaxation, 127 runs (163 atoms): 127 to 1,056 s each on 16 vCPUs (AMD EPYC, Intel Xeon).", "HSE06 single point, 4 runs (163 atoms): 449 to 488 s each on 16 vCPUs (AMD EPYC)."]}